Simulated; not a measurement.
{"formula": "AgZn2GaSe4", "space_group": "Pm", "property": "point defect", "of": {"defect": "Se vacancy", "site": ["Se", "1a", 0.1427, 0, 0.3367]}, "method": {"name": "HSE06 supercell at one k-point, with the atoms held where r²SCAN left them after a search in PBEsol, and corrected for its size", "program": "VASP 6.6.1, with our DFT code for the band gap and the permittivities, our DFT code for the step to the valence-band top, and pydefect 0.10.1 for the correction", "known_error": "Seven anion vacancies' levels were 0.5 eV from measured ones on average; those tests had no host whose gap r²SCAN closes. Any check of this hybrid's levels against measurement, here or in the notes, used r²SCAN's step from the supercell's highest filled level to the valence-band top. None was repeated with the hybrid's own step, which is used here. That step is calculated in our DFT code, and is taken to be the same in VASP."}, "notes": ["Only the nearest neighbours are listed, so longer bonds may be left out.", "The remaining notes are on the crystal's structure and ground state.", "r²SCAN puts Cu's and Ag's filled d levels too high, so such a compound's gap is typically 0.6 to 1.1 eV too narrow, and can close."], "caution": "Some of these results are doubtful; see the notes after them.", "structure": {"cell": {"a": 6.748, "b": 4, "c": 7.11, "beta": 89.78}, "sites": [["Ag", "1a", 0, 0, 0], ["Zn", "1a", 0.4991, 0, 0.3402], ["Zn", "1b", 0.0354, 0.5, 0.4972], ["Ga", "1b", 0.4967, 0.5, 0.8173], ["Se", "1a", 0.1427, 0, 0.3367], ["Se", "1a", 0.6165, 0, 0.9944], ["Se", "1b", 0.1497, 0.5, 0.8144], ["Se", "1b", 0.6512, 0.5, 0.4992]], "relaxed_in": "r²SCAN", "starting_structure": "a calculated one from the Materials Project"}, "values": {"host_band_gap_eV": 0.56, "stable_charges": [2, 0], "further_charges_may_be_stable": true, "transition_levels": [{"charges": "+2/0", "above_valence_band_eV": 0.26, "below_conduction_band_eV": 0.3}]}, "ground_state": {"method": "r²SCAN", "program": "our DFT code", "energy_above_hull_meV_per_atom": 57, "magnetic_order": "none"}, "notes_on_the_results": {"notes": ["Charges from +2 to 0 were calculated, in a supercell of 48 atoms whose images lie 9.8 Å apart. There, at one mean-value k-point, away from Γ, VASP relaxed eleven defect structures with PBEsol, and then, with r²SCAN, the best at each charge that the defect held. A relaxation stops, often at its first step in the second functional, once it is predicted to gain under 4 meV more in the first or 8 meV in the second, and that gain is counted. One that runs out of steps may have up to 50 meV left. The size correction (after Kumagai and Oba) uses a static permittivity taken as 10.1 to 10.2 by axis. In our DFT code's perturbation theory with r²SCAN a polar vibration is too near zero in frequency to fix the permittivity, and that vibration is taken as real and very soft. That functional gives this crystal next to no gap, so the permittivity is a rough one, from a coarse k-mesh that avoids the points of high symmetry. Of three sites it is on the one that is lowest at a charge of +2, by 0.37 and 0.98 eV in PBEsol. Its other charges were started only there, and on another site its levels may differ. Of the four sites that Se has, only three were calculated.", "VASP then ran HSE06 on three of the defect's structures and on the perfect cell, with the atoms held. Those are the states that were stable in r²SCAN or might become so, and the hybrid hasn't tested any other charge. The valence-band top is the perfect cell's highest level, moved by HSE06's own step from its k-point to the true top, and the gap of 0.6 eV is HSE06's by our DFT code. The step from the perfect cell's highest filled level to the valence-band top is 0.25 eV, by two HSE06 runs in our DFT code on r²SCAN's structures: the perfect supercell at its one k-point, and the crystal's own cell on a k-mesh. Having only one k-point shifts that level, usually downwards through the exact exchange, and counting the step from it cancels that error.", "As the Fermi level rises through the gap, the defect's charge goes from +2 to 0. (+2/0) lies 0.26 eV above the valence-band top and 0.30 eV below the conduction-band bottom. It takes more than one electron at once (negative U), and there the charge +1 lies 0.24 eV higher by a hydrogen-like estimate. No negative state was found to be stable in the gap.", "Counting from the valence-band top, the study from r²SCAN's energies, in the same gap, has (+2/0) at 0.15 eV.", "At a charge of +2, its 3 nearest Zn (at first 2.41 Å away) move about 0.8 Å outwards, and its nearest Ag (at first 2.58 Å away) moves about 0.5 Å outwards. At a charge of 0, one Ag atom nearby moves 1.5 Å towards the site, and then has 3 Zn at 2.65 to 2.71 Å and 2 Se at 2.92 Å.", "No run was made at a negative charge, since the search stops where PBEsol shows no level of the defect's own for more electrons, so such a state isn't ruled out. That near the valence-band top, and at so high a charge, (+2/0) may not lie in the gap at all, given the error of the correction for the cell's size.", "The remaining notes are on the crystal's structure and ground state.", "Another structure of this formula, one from the Materials Project in space group I-42m, lies 48 meV per atom below the crystal."]}, "run_times": {"this_property": ["Our DFT code, r²SCAN single point (8 atoms, 48 k-points): 13 s on 4 vCPUs (Intel Xeon).", "Our DFT code, HSE06 single point, 2 runs (8 atoms, 105 k-points): 1.8 to 2.9 min each on 16 vCPUs (Intel Xeon).", "Our DFT code, HSE06 single point with band energies (8 atoms, 105 k-points, bands at 7 k-points): 6.4 min on 16 vCPUs (Intel Xeon).", "Our DFT code, r²SCAN single point with band energies (8 atoms, 96 k-points, bands at 4 k-points): 13 s on 4 vCPUs (Intel Xeon).", "Our DFT code, r²SCAN DFPT permittivity and Born charges with their ground state (8 atoms, 48 k-points): 2.5 min on 16 vCPUs (Intel Xeon).", "Our DFT code, r²SCAN DFPT Γ-point phonons with their ground state (8 atoms, 48 k-points): 14 min on 16 vCPUs (Intel Xeon).", "pydefect, finite-size charge corrections, 12 runs: 2 to 4 s each on 4 vCPUs, summing to 31 s.", "Our DFT code, HSE06 single point of the perfect supercell for the step to the valence-band top (48 atoms, 1 k-point): 50 s on 16 vCPUs (Intel Xeon).", "Our DFT code, HSE06 single point with band edges for the step to the valence-band top (8 atoms, 112 k-points): 50 s on 16 vCPUs (Intel Xeon).", "Its runs, timed or not, include those on the perfect crystal, and the semilocal search for the defect's structures."]}}